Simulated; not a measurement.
{"step": "CH2CNHC* → CH2CNC* + H*", "face": "Ni(111)", "about": "Part of a network of reactions for the thermal atomic layer deposition of Ni on itself. The slab was cut from the crystal at rev-vdW-DF2's lattice (a = 3.497 Å), and is 6.1 Å thick, with its lowest 50% of atoms held. It's a magnet in rev-vdW-DF2, with up to 0.7 μB on an atom, and the learned potentials that proposed its structures take no spin. In rev-vdW-DF2's tests of this slab with Cl, CO and an adatom, a finer k-mesh than the energies' moved an energy of adsorption by up to 0.01 eV (0.8%), a wider cell (where the site was the same) by 0.007 eV (0.4%), and more held layers by 0.01 eV (0.6%), where the percentages are of those energies' mean size. r²SCAN+rVV10 makes the clean slab a stronger magnet than rev-vdW-DF2 does (0.81 μB an atom against 0.65), and can stand apart on it: counted from CH₄ and H₂, it puts a C atom 0.48 eV higher, against at most 0.13 on the pure metals without spin.", "method": "Plane-wave PAW DFT in our DFT code. rev-vdW-DF2 made the structures and vibrations, from starts that learned potentials proposed, and r²SCAN+rVV10, optB88-vdW and RPBE are single points on those structures. optB88-vdW is close kin to rev-vdW-DF2, so their agreement shows little, and RPBE has no dispersion, so it binds large fragments too weakly. A star marks what is adsorbed. Each fragment is alone in its cell on a clean face, where a film that grows is crowded and rough. Energies are electronic, with no zero-point energy unless they say so. The slab is Ni64, with its lowest 32 atoms held, in a cell of 0.85 nm² by 22.5 Å, with a dipole correction. Its k-mesh is 2×2 shifted for structures and 3×3 shifted for energies, which are extrapolated from a Gaussian smearing of 0.2 eV. Each energy had a search for lower electronic states. rev-vdW-DF2's also tested for a magnet, and the other methods have spin only where it found one. Wavenumbers are with the slab held still, so by the reduced mass the stretch of a bond to one of its atoms is too low, by up to about half where that atom is much the lighter. Reactants and products are each at their lowest found, and apart, from runs that aren't among those timed here. Atoms count as bonded within 1.22 times the sum of their covalent radii plus 0.1 Å, and hollows of different stacking aren't told apart.", "search": "The learned potential PET-MAD began 18 scans and 40 guesses with the bonds half made, and refined the lowest, which it also tried at 24 other places. Another learned potential climbed from 32 copies of the lowest tops. DFT tried 2 of the lowest paths, and a lower one may exist. Moves between sites and conformers are taken to be faster than the step. One calculator jumped between all these structures, which is the likely cause of any warning on its trajectory's energy.", "known_errors": ["Against 15 barriers of small molecules on Ru, Rh, Ir and NiAl, derived from measurements (three are those of functionals that match molecular beams, one of them RPBE), the mean absolute error was 0.41 eV (46% of the mean size) in rev-vdW-DF2, 0.50 (55%) in r²SCAN+rVV10, 0.35 (39%) in optB88-vdW and 0.16 (18%) in RPBE. On average rev-vdW-DF2 put the 7 from the gas 0.56 eV (77%) too low, the 5 splittings on the surface 0.29 eV (31%) too low and the 3 recombinations 0.28 eV (22%) too high. In rev-vdW-DF2, 29 differences between them of over 0.2 eV (0.87 on average) were 58% off, and 86% had the right sign. So rev-vdW-DF2 missed our pass mark (0.2 eV and 25%, with differences under 50% off and 85% right in sign). RPBE met it. Trends between faces are barely tested. No measured case had a halogen, a precursor or a large ligand, or was on Mo or a silicide.", "A random 162 steps were searched again on PET-MAD alone, about three times as hard and from another seed. In rev-vdW-DF2 its top was over 0.1 eV lower (about 14% of a typical barrier) in 24, and that much higher in 11. Only 10 of the lower ones were converged saddles that lead to the products, and those were at most 0.5 eV lower.", "As a test of the program alone, VASP made r²SCAN+rVV10 single points on the same structures for 1099 steps of smaller fragments without spin. Its barriers differed from our DFT code's by a mean 0.004 eV (0.6% of their mean size), and by at most 0.03."], "outcome": "The top is a saddle that was converged on DFT's forces, with a negative curvature along its mode. DFT relaxations from its two sides gave the structures before and after it. Those could stop at 0.05 eV/Å, so either may be a shelf and no true minimum.", "top_above_the_reactants_eV": {"rev-vdW-DF2": 1.18, "r²SCAN+rVV10": 1.23, "optB88-vdW": 1.21, "RPBE": 1.22, "range": "0.05 eV, 4% of their mean size (0.05 eV without RPBE)"}, "reaction_energy_eV": {"rev-vdW-DF2": -0.05, "r²SCAN+rVV10": -0.09, "optB88-vdW": -0.06, "RPBE": -0.03, "range": "0.06 eV, of values near zero (0.04 eV without RPBE)", "signs": "too near zero to tell"}, "rates": {"about": "By transition-state theory, at kT/h over the highest in free energy of the top and the two sides, with no tunnelling, diffusion or count of equivalent paths. Where two fragments meet, a constant is per site, and is to be multiplied by both coverages. The adsorbate's atoms vibrate harmonically on a rigid slab, with imaginary modes and those under 50 cm⁻¹ raised to that, which understates the entropy of what is loosely bound.", "°C": [200, 300, 400], "forward": {"rev-vdW-DF2_zero_point_change_to_the_top_eV": -0.2, "rev-vdW-DF2_prefactor_over_the_top_at_300_°C_per_s": "8.0e+12", "log10_rate_constant_per_s": {"rev-vdW-DF2": [2.4, 4.3, 5.6], "r²SCAN+rVV10": [1.9, 3.9, 5.3], "optB88-vdW": [2.0, 4.0, 5.4], "RPBE": [1.9, 3.9, 5.3], "range": [0.5, 0.4, 0.3], "range_without_RPBE": [0.5, 0.4, 0.3]}}, "backward": {"rev-vdW-DF2_zero_point_change_to_the_top_eV": -0.04, "rev-vdW-DF2_prefactor_over_the_top_at_300_°C_per_s": "7.0e+12", "log10_rate_constant_per_s": {"rev-vdW-DF2": [0.1, 2.4, 4.0], "r²SCAN+rVV10": [-0.8, 1.6, 3.3], "optB88-vdW": [-0.3, 2.1, 3.7], "RPBE": [-0.1, 2.2, 3.8], "range": [0.9, 0.8, 0.7], "range_without_RPBE": [0.9, 0.8, 0.7]}}}, "in_rev-vdW-DF2": {"apart": {"CH2CNHC*": "C to 3 Ni (×2); N to 1 Ni; C to 1 Ni", "CH2CNC*": "C to 3 Ni (×2); N to 1 Ni; C to 1 Ni", "H*": "H to 3 Ni"}, "along_the_path": {"before": {"eV_against_the_top_on_the_structures_mesh": -1.18, "parting_N2–H3_Å": 1.03, "bonded": "C to 3 Ni (×2); N to 1 Ni; C to 1 Ni"}, "top": {"eV_against_the_top_on_the_structures_mesh": 0.0, "parting_N2–H3_Å": 1.42, "bonded": "C to 3 Ni; N to 1 Ni; H to 1 Ni; C to 2 Ni; C to 1 Ni"}, "after": {"eV_against_the_top_on_the_structures_mesh": -1.03, "parting_N2–H3_Å": 2.65, "bonded": "C to 3 Ni (×2); N to 1 Ni; H to 3 Ni; C to 1 Ni"}}, "at_the_top": {"bonds_to_the_slab_Å": {"C1–Ni(s)": [1.83, 1.85, 1.97], "N2–Ni(s)": [2.02], "H3–Ni(s)": [1.76], "C4–Ni(s)": [1.9, 2.15], "C5–Ni(s)": [2.09]}, "own_bonds_Å": {"C1–N2": 1.36, "N2–C4": 1.45, "C4–C5": 1.41, "C5–H6": 1.1, "C5–H7": 1.09}, "bader_charge_e": -0.77, "bader_charges_e": {"C1": 0.07, "N2": -0.99, "H3": 0.11, "C4": 0.06, "C5": -0.12, "H6": 0.05, "H7": 0.05}, "work_function_eV": {"clean": 5.33, "with_it": 5.12}, "d_band_centre_of_the_bonded_atoms_when_clean_eV": -1.46, "moment_of_the_cell_μB": {"clean": 41.45, "with_it": 39.09}, "largest_move_of_a_slab_atom_Å": 0.2, "wavenumbers_cm-1": "1408i 164 203 268 288 390 424 473 520 588 656 781 823 862 1018 1098 1168 1250 1421 2993 3084", "structure_Å": "C1 0.00 0.00 1.18; N2 0.12 -1.20 1.82; H3 -0.93 -2.00 1.32; C4 1.36 -1.91 1.59; C5 1.48 -3.17 2.20; H6 0.69 -3.51 2.88; H7 2.47 -3.60 2.37; Ni(s) -0.16 -1.42 -0.16; Ni(s) -1.31 0.82 0.15; Ni(s) 1.17 0.86 0.08; Ni(s) 1.17 -3.50 0.16; Ni(s) 2.42 -1.31 0.12"}}, "run_times": ["a search for a fragment's poses with the learned potential PET-MAD (71 atoms): 717 s on 16 vCPUs (Intel Xeon).", "a search for a step's saddles with the learned potential PET-MAD (71 atoms): 768 s on 16 vCPUs (Intel Xeon).", "rev-vdW-DF2 search for a saddle and its ends in our DFT code, with the learned potential PET-MAD choosing the steps (71 atoms): 1,324 s on 16 vCPUs (Intel Xeon).", "rev-vdW-DF2 relaxation of a slab in our DFT code (64 atoms): 78 s on 16 vCPUs (AMD EPYC).", "rev-vdW-DF2 single point on a slab in our DFT code, with a search for lower electronic states, 3 runs (64 to 71 atoms): 145 to 229 s each on 16 vCPUs (AMD EPYC, Intel Xeon).", "r²SCAN+rVV10 single point on a slab in our DFT code, with a search for lower electronic states, 2 runs (64 to 71 atoms): 550 to 835 s each on 16 vCPUs (Intel Xeon).", "optB88-vdW single point on a slab in our DFT code, with a search for lower electronic states, 2 runs (64 to 71 atoms): 158 to 178 s each on 16 vCPUs (AMD EPYC).", "RPBE single point on a slab in our DFT code, with a search for lower electronic states, 2 runs (64 to 71 atoms): 172 to 316 s each on 16 vCPUs (AMD EPYC, Intel Xeon).", "searches for saddles and their ends with a learned potential, and not DFT (71 atoms): 15 s on one shared H100.", "rev-vdW-DF2 force constants of an adsorbate by finite differences in our DFT code, 2 runs (71 atoms): 697 to 1,354 s each on 16 vCPUs (Intel Xeon)."]}